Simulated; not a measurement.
{"formula": "Ti5Si2C3", "space_group": "R-3m", "property": "electric field gradients and quadrupole couplings", "method": {"name": "r²SCAN", "program": "dft", "known_error": "In our tests on 74 crystals, 83 quadrupole couplings of various elements lay typically 10% from the measured ones, and within 25% four times in five, though small ones can be far off."}, "notes": ["The gradients are for atoms at rest. Vzz is the tensor's principal value of largest size. A coupling is the size of eQVzz/h, for the isotope's tabulated quadrupole moment Q (Stone, IAEA, INDC(NDS)-0833, 2021). A site's number counts its element's sites in the structure's order."], "caution": "Some of these results are doubtful; see the notes after them.", "values": {"sites": {"Ti1": {"Vzz_1e21_V_per_m2": -0.25, "asymmetry": 0.0, "Vzz_axis": "along c", "isotope": "49Ti", "quadrupole_coupling_size_MHz": 1.48, "highest_NQR_line_MHz": 0.318}, "Ti2": {"Vzz_1e21_V_per_m2": 1.16, "asymmetry": 0.0, "Vzz_axis": "along c", "isotope": "49Ti", "quadrupole_coupling_size_MHz": 6.9, "highest_NQR_line_MHz": 1.48}, "Ti3": {"Vzz_1e21_V_per_m2": 1.37, "asymmetry": 0.0, "Vzz_axis": "along c", "isotope": "49Ti", "quadrupole_coupling_size_MHz": 8.15, "highest_NQR_line_MHz": 1.75}, "Si": {"Vzz_1e21_V_per_m2": -8.46, "asymmetry": 0.0}, "C1": {"Vzz_1e21_V_per_m2": 0.18, "asymmetry": 0.0}, "C2": {"Vzz_1e21_V_per_m2": 0.3, "asymmetry": 0.0}}}, "structure": {"cell": {"a": 3.06, "c": 45.691}, "sites": [["Ti", "3a", 0, 0, 0], ["Ti", "6c", 0, 0, 0.1921], ["Ti", "6c", 0, 0, 0.2809], ["Si", "6c", 0, 0, 0.0967], ["C", "3b", 0, 0, 0.5], ["C", "6c", 0, 0, 0.3614]], "relaxed_in": "r²SCAN", "starting_structure": "a calculated one, made by putting other elements into a structure from the Materials Project or the Crystallography Open Database and relaxing it with the learned potential PET-OMat"}, "ground_state": {"method": "r²SCAN", "program": "dft", "energy_above_hull_meV_per_atom": 13, "magnetic_order": "none"}, "notes_on_the_results": {"notes": ["At Si, C1 and C2, a coarser mesh of k-points may change the gradient by up to a quarter, or by 0.04 × 10²¹ V/m² where it is small."]}, "run_times": {"this_property": ["r²SCAN single point with electric field gradients, 2 runs (10 atoms): 6 s (1,728 k-points) and 14 s (3,698 k-points) on 16 vCPUs (AMD EPYC)."]}}